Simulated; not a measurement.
{"formula": "Ba3SrMg4", "space_group": "P4/mmm", "property": "relaxed structure and formation energy", "method": {"name": "r²SCAN", "program": "dft", "known_error": "On alloys and other crystals with few anions or none in our tests, it missed measured formation enthalpies by 0.05 eV per atom and volumes by 1.5% on average. Its competing phases and elements may have used any of our builds. Put on one zero, their energies agreed within 0.13 meV per atom in nine of ten, but about one magnetic run in fifty ended in another state."}, "notes": ["A learned potential took the relaxation's first steps, and DFT finished it. No distortion of lower symmetry was looked for, except any that an order of spins or orbitals brings, so the crystal may be unstable against one.", "The hull is built from a list of measured and predicted phases of these elements, in the same method. Most of those were relaxed by a learned potential and then loosely by DFT, which in a few left the potential's cell as it was.", "The states at the Fermi level are averaged over about 0.1 eV.", "A label such as Ba1 counts that element's sites, in the structure's order.", "The formation energy is relative to bcc Ba, fcc Sr (ferromagnetic in r²SCAN, unlike the real metal; the moments lower that metal by about 8 meV per Sr atom) and hcp Mg.", "Our list of phases has no other structure of this formula, so none was compared."], "structure": {"cell": {"a": 4.343, "c": 17.283}, "sites": [["Ba", "1a", 0, 0, 0], ["Ba", "2g", 0, 0, 0.2563], ["Sr", "1b", 0, 0, 0.5], ["Mg", "2h", 0.5, 0.5, 0.1277], ["Mg", "2h", 0.5, 0.5, 0.3873]], "relaxed_in": "r²SCAN", "before_relaxation": {"source": "a calculated one from the Alexandria database", "space_group": "P4/mmm", "cell": {"a": 4.337, "c": 17.158}, "sites": [["Ba", "1a", 0, 0, 0], ["Ba", "2g", 0, 0, 0.2565], ["Sr", "1b", 0, 0, 0.5], ["Mg", "2h", 0.5, 0.5, 0.1281], ["Mg", "2h", 0.5, 0.5, 0.3854]]}}, "values": {"formation_energy_eV_per_atom": -0.051, "energy_above_hull_meV_per_atom": 31, "cohesive_energy_eV_per_atom": 1.89, "band_gap_eV": 0.0, "states_at_fermi_level_per_eV_per_atom": 0.78, "unenhanced_sommerfeld_coefficient_mJ_per_K2_per_mol_of_atoms": 1.83, "density_g_per_cm3": 3.04, "volume_Å3_per_atom": 40.75, "magnetic_order": "none", "dimensions_of_bonding": 3, "is_polar": false, "nearest_neighbours_Å": {"Sr–Mg": 3.64, "Ba–Mg": 3.78}, "neighbours": {"Ba1": "8 Mg at 3.78 Å and 6 Ba (4 at 4.34 and 2 at 4.43 Å)", "Ba2": "8 Mg (4 at 3.79 and 4 at 3.82 Å), 1 Sr at 4.21 Å and 5 Ba (4 at 4.34 and 1 at 4.43 Å)", "Sr": "8 Mg at 3.64 Å and 2 Ba at 4.21 Å", "Mg1": "8 Ba (4 at 3.78 and 4 at 3.79 Å)", "Mg2": "4 Sr at 3.64 Å and 4 Ba at 3.82 Å"}, "shortest_distances_of_other_pairs_Å": {"Mg–Mg": 3.89}, "lowest_mixture_of_other_formulas": [{"formula": "BaMg2", "space_group": "P6_3/mmc", "share_of_atoms": 0.475, "formation_energy_eV_per_atom": -0.097, "structure_is_from": "the Materials Project"}, {"formula": "SrMg2", "space_group": "P6_3/mmc", "share_of_atoms": 0.275, "formation_energy_eV_per_atom": -0.111, "structure_is_from": "the Materials Project"}, {"formula": "Ba13Sr2", "space_group": "P-1", "share_of_atoms": 0.25, "formation_energy_eV_per_atom": -0.022, "structure_is_from": "Alexandria"}], "energy_above_that_mixture_meV_per_atom": 31}, "notes_on_the_results": {"notes": ["The relaxed crystal is itself among the listed phases, one from Alexandria.", "No lower state came from starting with parallel or opposed spins."]}, "run_times": {"relaxation_and_ground_state": ["The learned potential PET-MAD, first guess at the structure, which DFT may not use (8 atoms): 13 s on 4 vCPUs (AMD EPYC).", "r²SCAN single point, 9 runs: from 5 s (8 atoms, 98 k-points, light settings) to 19 s (8 atoms, 32 k-points, spin-polarised) on 4 vCPUs (AMD EPYC), summing to 2.1 min.", "r²SCAN relaxation, 2 runs (8 atoms, 5 steps): 11 s (144 k-points) and 12 s (256 k-points) on 16 vCPUs (AMD EPYC).", "r²SCAN single point with band energies (8 atoms, 243 k-points, bands at 100 k-points): 9 s on 16 vCPUs (AMD EPYC).", "Together these used 18 vCPU-minutes."]}}